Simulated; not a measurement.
{"formula": "KHF2", "space_group": "I4/mcm", "property": "spin–orbit splittings at the band edges", "method": {"name": "r²SCAN with spin–orbit coupling", "program": "dft", "known_error": "In our tests on 11 semiconductors with no atom heavier than tellurium, r²SCAN's split-off energies were typically 5% under the measured ones (in Carrier and Wei, arXiv:cond-mat/0403409), while its gaps are usually too narrow, and its spin splittings have had only one test against measurement (Sakano et al., arXiv:1205.3005)."}, "notes": ["The bands, and so the gap, were made self-consistent with spin–orbit coupling, with no atom moved.", "The crystal has an inversion, which with time reversal keeps every level twofold, so no band's spins are split.", "Coordinates of k are in the reciprocal axes of the conventional cell.", "The remaining notes are on the crystal's structure and ground state.", "The gap of a halide in r²SCAN is typically 25 to 35% too narrow, by our tests."], "values": {"r²SCAN_gap_without_the_coupling_eV": 7.99, "r²SCAN_gap_with_the_coupling_eV": 7.99, "valence_top_at": "zone-boundary point k = (0, 0, 1)", "conduction_bottom_at": "Γ", "valence_spin_splitting_meV": 0, "valence_spin_splitting_coefficient_α_eV_Å": 0, "conduction_spin_splitting_meV": 0, "conduction_spin_splitting_coefficient_α_eV_Å": 0}, "structure": {"cell": {"a": 5.615, "c": 6.731}, "sites": [["K", "4a", 0, 0, 0.25], ["H", "4d", 0, 0.5, 0], ["F", "8h", 0.1434, 0.6434, 0]], "relaxed_in": "r²SCAN", "starting_structure": "a measured one from the Crystallography Open Database"}, "ground_state": {"method": "r²SCAN", "program": "dft", "energy_above_hull_meV_per_atom": 0, "magnetic_order": "none"}, "notes_on_the_results": {"notes": ["Without the coupling, neither edge is a threefold level that lies clear of the other bands, so no split-off energy is given."]}, "run_times": {"this_property": ["r²SCAN+SOC single point with band energies (8 atoms, 5×5×5 k-mesh, with a search for the band edges over many further k-points): 5 s on 16 vCPUs (AMD EPYC)."]}}